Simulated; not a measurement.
{"material": "amorphous SiO₂/largely crystalline HfO₂ with an oxide layer of Ce, at 10.9×10¹⁴ cations/cm²", "family": "thinner and thicker dipole layers between amorphous silica and largely crystalline hafnia", "design": {"dopant": "Ce", "codopant": null, "share": 50, "cations": 12}, "added_cations_1e14_per_cm2": {"Ce": 10.88}, "method": "Learned potentials made this structure. NEP89 quenched the two films, and PET-MAD relaxed them, and then, with every mass set to 25 u, melted the middle of the stack at 5000 K, held it at 3200 K for 4.5 ps, cooled it to 1400 K in 9 ps and then to 100 K, and relaxed it. r²SCAN at 500 eV (PAW, Γ point, dipole correction) then relaxed it for up to 12 steps, towards 0.12 eV/Å. Atoms tagged 0 stayed where the potentials put them, and those tagged 2 moved as one body. The undoped stacks' and crystalline oxides' values were calculated beforehand in the DFT code, with the same PAW files. A threshold shift is the vacuum step of a blank, which is the same stack with a layer of HfO₂, less this stack's. The blank's layer has as many cations as this one. What HSE06 adds to the blank is taken from a blank with eight. No cell was tested for whether bonds still join the silica to the hafnia.", "check_against_measurements": "At this dose the method failed its check. With La, Al and Y, mean shifts from the blank were 0.37 V off, where predicting no shift gives 0.29, though the three came out in the measured order. From the stack with no layer, which wasn't the check's zero, they were 0.20 V off. The measured values were interpolated or scaled from other doses, and the other elements and quantities are unchecked at this one. No measured shift was compared for Ce.", "limits": "There is no silicon channel, gate metal or fixed charge, and the layer was put at the interface by hand. The potentials have no explicit long-range electrostatics. PET-MAD's energies favour large dipoles more than r²SCAN's do, so it probably exaggerates differences between layers. The slab's free faces can set its gap. The melt's height is fixed by an assumed volume for each oxide, which the added thickness mostly repeats.", "note": "This is one small glass. Its step scatters from glass to glass by 0.6 to 1.2 V, depending on the layer, so only the mean of many is a prediction. A state's shares are as the DFT code divides it among the atoms, and another division would give other shares.", "zero_of_the_shifts": "The blank only adds HfO₂ to HfO₂, which should shift nothing, yet its vacuum step lies 0.41 ± 0.05 V from that of the stack with no layer, for an unknown cause. So the zero of these shifts is unsure by about that much, and those from the blank were mostly more negative than the measured ones.", "threshold_shift_of_all_cells_V": {"mean": -0.742, "standard_error": 0.063, "cells": 125, "mean_from_the_stack_with_no_layer": -0.341}, "r2SCAN": {"vacuum_step_hafnia_less_silica_eV": -1.08, "slab_gap_eV": 1.228, "highest_filled_state_shares": {"Si": 0.0, "O": 0.95, "Hf": 0.05, "Ce": 0.0}, "lowest_empty_state_shares": {"Si": 0.0, "O": 0.05, "Hf": 0.0, "Ce": 0.95}, "threshold_shift_V": -0.436, "largest_force_left_eV_per_angstrom": 0.06, "dopants": {"Ce": {"effective_coordination_number": 5.68, "oxygen_bond_angstrom": 2.265, "share_of_its_oxygens_on_Si": 0.27, "share_of_its_oxygens_on_Hf": 0.59}}, "Si_O_Si_bridges": 41, "oxygens_on_one_Si": 14, "O_O_bonds": 0}, "structure_from_the_learned_potentials": {"cell_angstrom": [10.5, 10.5, 31.0], "elements": "Si Si O O O Si O Si Si O O Si O O Si O O O O O O Si O O Si Si Si Si O O O Si O O O O Si O Si O O O O O Si O O O Si O O Si O Si O O Si O O O Si O Si O O O O O Si O Si O Hf O Hf O O O O O O O O O Hf Hf Hf Hf O O O O O O O Hf Hf Hf O O O O O Hf Hf O O O O Hf O Hf O O O Hf O Hf Hf O Hf O O Hf O O O O Hf Hf Hf O Hf O O O O O Hf O Hf O O O O Ce O O O O O Ce O O Ce Ce Ce O O Ce Ce O O Ce O Ce O O O O O O Ce O O O O Ce Ce O", "tags": "110100111011100001001011010000100110001000000011011111000101111100111011111111111121212121222112112221222221222212122122121212212121112121111222111111111111111111111111111111111111", "positions_angstrom": [[9.619, 3.958, 12.264], [6.726, 8.133, 9.226], [6.332, 1.3, 5.169], [4.37, 4.434, 12.491], [5.314, 8.679, 8.376], [4.929, 1.329, 6.022], [5.623, 10.347, 11.954], [7.291, 3.225, 10.239], [1.963, 9.83, 13.512], [9.841, 3.925, 6.896], [8.151, 3.795, 11.521], [3.123, 1.172, 15.609], [2.3, 8.098, 17.521], [1.359, 10.039, 5.415], [8.41, 9.022, 7.363], [3.289, 8.158, 5.596], [5.456, 6.79, 6.392], [5.711, 3.649, 10.425], [3.045, 9.826, 7.608], [9.927, 9.384, 6.934], [3.818, 6.269, 10.366], [8.284, 3.799, 7.357], [2.889, 10.029, 12.13], [6.511, 1.55, 17.261], [10.483, 0.13, 6.06], [10.072, 6.917, 12.826], [7.74, 1.018, 5.943], [6.879, 6.454, 7.086], [4.402, 2.863, 6.102], [0.426, 1.409, 6.93], [4.667, 0.727, 15.41], [3.821, 6.833, 6.375], [3.861, 0.31, 5.332], [6.617, 6.077, 15.235], [1.067, 6.814, 12.285], [8.003, 7.577, 6.758], [0.567, 2.962, 7.322], [3.082, 6.84, 7.853], [1.349, 3.873, 10.007], [7.867, 2.301, 6.93], [8.279, 9.181, 8.955], [9.19, 0.723, 5.189], [6.716, 6.516, 8.706], [3.444, 5.372, 5.748], [4.472, 10.071, 8.382], [1.948, 3.514, 6.748], [6.97, 1.804, 13.15], [4.107, 0.048, 9.867], [2.856, 9.693, 5.978], [9.898, 7.246, 14.455], [6.038, 2.843, 19.742], [3.175, 5.732, 9.006], [6.734, 8.105, 10.826], [9.5, 3.053, 15.093], [8.104, 3.951, 8.949], [0.556, 2.949, 8.94], [3.469, 4.04, 6.698], [5.128, 4.745, 17.564], [7.447, 10.14, 6.725], [9.338, 5.451, 12.813], [6.993, 0.784, 11.926], [8.118, 10.114, 12.059], [4.285, 3.386, 11.266], [4.195, 1.874, 11.821], [3.98, 4.497, 8.203], [5.157, 0.792, 7.556], [2.857, 3.447, 10.465], [0.354, 9.73, 13.43], [4.144, 0.305, 11.457], [7.414, 4.981, 6.662], [7.813, 8.512, 12.007], [9.243, 7.802, 11.748], [7.755, 6.947, 21.612], [3.83, 7.564, 20.278], [7.585, 3.011, 21.259], [2.539, 3.394, 22.11], [4.464, 4.973, 20.455], [2.633, 0.628, 17.07], [8.373, 3.587, 19.383], [8.523, 1.2, 20.717], [5.045, 6.772, 13.38], [9.817, 5.847, 21.195], [2.393, 9.671, 25.823], [5.951, 7.894, 22.1], [2.391, 2.987, 24.297], [6.508, 4.77, 19.014], [5.89, 8.236, 24.303], [7.107, 8.588, 18.408], [4.141, 6.832, 23.817], [6.006, 9.83, 19.611], [9.392, 9.667, 25.828], [7.64, 9.354, 24.01], [2.39, 1.61, 25.77], [9.302, 8.18, 22.24], [8.478, 4.33, 15.105], [4.143, 0.321, 25.395], [10.304, 0.963, 21.632], [9.766, 6.002, 19.044], [2.391, 6.861, 25.772], [0.641, 9.354, 24.007], [0.644, 6.833, 23.816], [0.549, 9.794, 20.88], [0.641, 4.104, 24.004], [5.891, 2.987, 24.297], [7.642, 0.32, 25.396], [2.389, 4.419, 25.824], [7.64, 6.834, 23.817], [0.529, 7.548, 19.477], [4.14, 1.583, 23.813], [7.642, 5.57, 25.396], [0.644, 1.582, 23.812], [9.391, 2.986, 24.297], [8.303, 7.499, 19.739], [5.892, 4.415, 25.826], [4.379, 0.957, 20.976], [4.141, 5.571, 25.398], [7.642, 1.582, 23.813], [6.532, 1.583, 15.177], [0.642, 5.57, 25.395], [9.392, 6.857, 25.77], [0.701, 4.119, 21.355], [4.142, 4.105, 24.009], [7.158, 5.116, 21.061], [9.391, 8.236, 24.301], [2.489, 8.224, 22.242], [4.144, 9.357, 24.006], [9.391, 1.606, 25.766], [3.358, 2.565, 19.028], [2.392, 8.237, 24.3], [4.197, 2.957, 20.923], [0.642, 0.321, 25.393], [0.177, 3.295, 16.157], [3.727, 6.294, 21.753], [0.631, 4.49, 19.343], [5.891, 9.665, 25.831], [2.51, 5.21, 17.158], [9.392, 4.417, 25.824], [8.58, 9.999, 18.156], [8.577, 6.168, 16.022], [2.224, 0.676, 14.389], [0.612, 7.668, 21.469], [5.892, 1.605, 25.764], [7.642, 4.105, 24.007], [5.888, 6.856, 25.772], [5.79, 3.494, 14.778], [9.256, 9.642, 14.997], [2.626, 8.477, 14.15], [5.825, 2.983, 22.231], [6.026, 6.822, 18.907], [8.066, 5.526, 17.844], [3.0, 2.778, 15.842], [1.566, 7.137, 15.786], [4.172, 6.945, 16.024], [7.261, 1.601, 10.496], [1.617, 3.063, 17.814], [8.504, 1.558, 18.341], [3.182, 6.588, 12.47], [1.85, 5.86, 21.53], [7.842, 8.041, 16.427], [4.354, 9.497, 21.26], [1.087, 9.718, 18.461], [7.341, 7.955, 13.433], [3.158, 9.93, 19.319], [5.778, 8.285, 15.149], [0.384, 3.908, 11.292], [4.072, 4.708, 15.641], [1.613, 5.3, 9.3], [2.448, 5.656, 14.385], [10.332, 6.337, 17.057], [0.186, 1.279, 18.22], [5.408, 8.96, 17.247], [9.492, 3.133, 22.192], [4.003, 6.819, 18.216], [0.265, 9.23, 16.312], [8.682, 1.698, 15.563], [7.084, 10.131, 14.93], [0.848, 2.172, 20.657], [6.544, 5.039, 13.426], [4.667, 0.649, 18.35], [9.881, 2.936, 13.488]]}, "structure_after_r2SCAN": {"cell_angstrom": [10.5, 10.5, 31.0], "elements": "Si Si O O O Si O Si Si O O Si O O Si O O O O O O Si O O Si Si Si Si O O O Si O O O O Si O Si O O O O O Si O O O Si O O Si O Si O O Si O O O Si O Si O O O O O Si O Si O Hf O Hf O O O O O O O O O Hf Hf Hf Hf O O O O O O O Hf Hf Hf O O O O O Hf Hf O O O O Hf O Hf O O O Hf O Hf Hf O Hf O O Hf O O O O Hf Hf Hf O Hf O O O O O Hf O Hf O O O O Ce O O O O O Ce O O Ce Ce Ce O O Ce Ce O O Ce O Ce O O O O O O Ce O O O O Ce Ce O", "tags": "110100111011100001001011010000100110001000000011011111000101111100111011111111111121212121222112112221222221222212122122121212212121112121111222111111111111111111111111111111111111", "positions_angstrom": [[9.663, 4.065, 12.231], [6.74, 8.135, 9.215], [6.332, 1.3, 5.169], [4.412, 4.533, 12.495], [5.314, 8.679, 8.376], [4.929, 1.329, 6.022], [5.658, 10.407, 11.957], [7.302, 3.289, 10.238], [2.071, 10.025, 13.511], [9.841, 3.925, 6.896], [8.198, 3.831, 11.517], [3.353, 1.416, 15.591], [2.653, 8.376, 17.456], [1.359, 10.039, 5.415], [8.41, 9.022, 7.363], [3.289, 8.158, 5.596], [5.456, 6.79, 6.392], [5.759, 3.803, 10.433], [3.045, 9.826, 7.608], [9.927, 9.384, 6.934], [3.863, 6.256, 10.342], [8.284, 3.799, 7.357], [2.894, 10.256, 12.092], [6.746, 1.901, 17.179], [10.483, 0.13, 6.06], [10.166, 7.016, 12.798], [7.74, 1.018, 5.943], [6.879, 6.454, 7.086], [4.402, 2.863, 6.102], [0.426, 1.409, 6.93], [4.898, 0.979, 15.378], [3.821, 6.833, 6.375], [3.861, 0.31, 5.332], [6.863, 6.277, 15.168], [1.15, 6.832, 12.252], [8.003, 7.577, 6.758], [0.567, 2.962, 7.322], [3.082, 6.84, 7.853], [1.37, 3.892, 9.981], [7.867, 2.301, 6.93], [8.279, 9.181, 8.955], [9.19, 0.723, 5.189], [6.716, 6.516, 8.706], [3.444, 5.372, 5.748], [4.472, 10.071, 8.382], [1.948, 3.514, 6.748], [7.11, 1.853, 13.079], [4.142, 0.087, 9.859], [2.856, 9.693, 5.978], [10.071, 7.358, 14.415], [6.358, 3.171, 19.684], [3.186, 5.733, 8.994], [6.814, 8.101, 10.818], [9.722, 3.228, 15.095], [8.104, 3.951, 8.949], [0.556, 2.949, 8.94], [3.469, 4.04, 6.698], [5.441, 5.122, 17.532], [7.447, 10.14, 6.725], [9.337, 5.579, 12.742], [7.034, 0.841, 11.855], [8.183, 10.204, 11.871], [4.332, 3.506, 11.256], [4.338, 1.984, 11.776], [3.98, 4.497, 8.203], [5.157, 0.792, 7.556], [2.879, 3.498, 10.483], [0.463, 9.96, 13.497], [4.202, 0.422, 11.429], [7.414, 4.981, 6.662], [7.946, 8.608, 11.917], [9.398, 7.933, 11.704], [8.156, 7.361, 21.518], [4.204, 7.876, 20.234], [7.973, 3.357, 21.192], [2.906, 3.872, 22.032], [4.882, 5.326, 20.44], [2.908, 0.948, 17.09], [8.68, 3.796, 19.262], [8.92, 1.54, 20.692], [5.222, 6.845, 13.31], [10.178, 6.31, 21.148], [2.774, 10.187, 25.716], [6.358, 8.358, 21.986], [2.772, 3.503, 24.191], [6.817, 5.109, 18.985], [6.272, 8.752, 24.196], [7.409, 8.883, 18.28], [4.523, 7.348, 23.71], [6.411, 10.255, 19.41], [9.774, 10.183, 25.721], [8.022, 9.87, 23.904], [2.772, 2.126, 25.663], [9.672, 8.657, 22.129], [8.711, 4.494, 15.176], [4.525, 0.837, 25.288], [10.739, 1.397, 21.557], [10.109, 6.448, 18.982], [2.773, 7.377, 25.666], [1.023, 9.87, 23.9], [1.026, 7.349, 23.709], [0.97, 10.237, 20.783], [1.022, 4.62, 23.898], [6.273, 3.503, 24.191], [8.024, 0.836, 25.289], [2.77, 4.935, 25.717], [8.021, 7.35, 23.71], [0.897, 7.963, 19.406], [4.522, 2.099, 23.707], [8.023, 6.086, 25.289], [1.025, 2.098, 23.705], [9.773, 3.502, 24.19], [8.681, 7.947, 19.643], [6.274, 4.931, 25.72], [4.762, 1.336, 20.847], [4.522, 6.087, 25.292], [8.024, 2.098, 23.706], [6.751, 1.789, 15.092], [1.024, 6.086, 25.288], [9.773, 7.373, 25.664], [1.049, 4.581, 21.287], [4.523, 4.621, 23.903], [7.628, 5.486, 20.947], [9.773, 8.752, 24.195], [2.869, 8.705, 22.14], [4.526, 9.873, 23.899], [9.773, 2.122, 25.659], [3.689, 2.964, 18.992], [2.774, 8.753, 24.194], [4.561, 3.326, 20.919], [1.024, 0.837, 25.287], [0.431, 3.456, 16.12], [4.091, 6.631, 21.712], [0.924, 4.912, 19.29], [6.272, 10.181, 25.725], [2.771, 5.464, 17.13], [9.774, 4.933, 25.718], [8.847, 10.296, 17.788], [8.824, 6.354, 15.977], [2.435, 0.826, 14.429], [0.994, 8.123, 21.408], [6.274, 2.121, 25.658], [8.024, 4.621, 23.901], [6.27, 7.372, 25.666], [6.047, 3.717, 14.663], [9.462, 9.878, 15.181], [2.751, 8.632, 14.041], [6.208, 3.435, 22.145], [6.385, 7.166, 18.93], [8.386, 5.863, 17.864], [3.229, 3.022, 15.79], [1.834, 7.345, 15.757], [4.367, 7.165, 15.885], [7.218, 1.671, 10.431], [1.843, 3.365, 17.838], [8.756, 1.817, 18.314], [3.258, 6.631, 12.434], [2.205, 6.31, 21.449], [8.111, 8.246, 16.334], [4.735, 9.829, 21.146], [1.492, 10.04, 18.384], [7.485, 8.069, 13.354], [3.574, 10.236, 19.257], [5.99, 8.466, 15.047], [0.405, 4.004, 11.253], [4.329, 4.916, 15.636], [1.625, 5.316, 9.272], [2.643, 5.816, 14.364], [10.606, 6.607, 16.989], [0.47, 1.554, 18.208], [5.671, 9.044, 17.159], [9.867, 3.578, 22.084], [4.365, 7.204, 18.132], [0.603, 9.423, 16.317], [8.907, 1.866, 15.536], [7.3, 10.32, 14.907], [1.237, 2.628, 20.552], [6.684, 5.296, 13.312], [4.984, 1.161, 18.357], [10.023, 3.108, 13.48]]}, "run_times": ["melt and quench of 2 cells with the learned potential PET-MAD, 64 runs (180 atoms): 2,544 to 5,465 s each on 4 vCPUs (AMD EPYC, Intel Xeon).", "r²SCAN relaxation, 127 runs (180 atoms): 558 to 12,392 s each on 16 vCPUs (AMD EPYC, Intel Xeon).", "HSE06 single point, 4 runs (180 atoms): 775 to 987 s each on 16 vCPUs (AMD EPYC, Intel Xeon)."]}